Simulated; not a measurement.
{"formula": "MgHf2O5", "space_group": "Cmcm", "property": "point defect", "of": {"defect": "Al on Mg's site"}, "method": {"name": "r²SCAN supercell at one k-point, searched from several starting structures in PBEsol, corrected for its size, and set against HSE06's band edges", "program": "VASP 6.6.1, with our DFT code for the band edges and the permittivity, and pydefect 0.10.1 for the correction", "known_error": "Twenty donors' levels were 0.15 eV from measured ones on average, but the seven deeper than 0.1 eV were 0.4 off and the worst 1.4; formation energies were 0.5 eV off for Schottky and Frenkel pairs, nearly all in halides, and a like calculation of neutral oxygen vacancies was 0.8 eV off."}, "notes": ["Charges from +1 to −3 were calculated, in a supercell of 80 atoms whose images lie 10.3 Å apart. There, at one mean-value k-point, away from Γ, VASP relaxed 21 defect structures with PBEsol, and then, with r²SCAN, the best at each charge that the defect held. A relaxation stops, often at its first step in the second functional, once it is predicted to gain under 4 meV more in the first or 8 meV in the second, and that gain is counted. One that runs out of steps may have up to 50 meV left. The size correction (after Kumagai and Oba) uses a static permittivity of 11.0 to 13.0 by axis.", "This Al has its usual valence at a charge of +1, so at −2 the last electrons may be trapped on the host's atoms beside it. Only the nearest neighbours are listed, so longer bonds may be left out. HSE06 often makes so wide a gap too narrow, by a few tenths of an eV or, in the widest, by over 2 eV, so levels may lie further from one edge or both than is given, and one just inside the true gap may be missed. The edges' error also passes into the formation energies of charged states, and of those with a shallow or localised carrier.", "The remaining notes are on the crystal's structure and ground state.", "The gap in r²SCAN is typically 20 to 30% too narrow, by our tests."], "caution": "Some of these results are doubtful; see the notes after them.", "values": {"host_band_gap_eV": 6.45, "stable_charges": [1, 0, -2], "further_charges_may_be_stable": true, "transition_levels": [{"charges": "+1/0", "above_valence_band_eV": 5.4, "below_conduction_band_eV": 1.05, "kind": "electron localised at the defect"}, {"charges": "0/-2", "above_valence_band_eV": null, "below_conduction_band_eV": null}], "formation_energy_with_fermi_level_at_valence_band_top_eV": {"+1": -3.69, "0": 1.71, "-1": 7.73, "-2": 13.7, "-3": 20.25}, "formation_energy_with_fermi_level_in_mid_gap_eV": -0.47, "growth_for_these_energies": {"favours_the_defect": "most", "chemical_potentials_from_elements_at_0_K_eV": {"Al": -0.41, "Mg": -0.6}, "in_equilibrium_with": ["the phases into which the crystal would decompose, in its place", "solid HfO₂ from the Materials Project", "solid MgO from the Materials Project", "solid HfAl₂ from the Materials Project", "solid MgAl₂O₄ from the Materials Project"]}, "unpaired_electrons": {"+1": 0, "0": 1, "-2": 1}, "capture_of_a_carrier": {"charge_before": 0, "captures": "hole", "zero_phonon_line_eV": 5.4, "relaxation_energy_eV": 1.37, "mean_phonon_energy_meV": 56, "huang_rhys_factor": 24.3, "classical_barrier_to_nonradiative_capture_eV": 2.98, "emission_peak_if_radiative_eV": 4.03, "emission_width_at_300_K_eV": 0.73}}, "structure": {"cell": {"a": 3.953, "b": 10.297, "c": 10.407}, "sites": [["Mg", "4c", 0, 0.1854, 0.25], ["Hf", "8f", 0, 0.1369, 0.5684], ["O", "4c", 0, 0.7717, 0.25], ["O", "8f", 0, 0.0491, 0.1136], ["O", "8f", 0, 0.3063, 0.0672]], "relaxed_in": "r²SCAN", "starting_structure": "a guess, made by putting other elements into another crystal's structure, and relaxing or resizing it with learned potentials"}, "ground_state": {"method": "r²SCAN", "program": "our DFT code", "energy_above_hull_meV_per_atom": 42, "magnetic_order": "none"}, "notes_on_the_results": {"notes": ["Aligned by the mean electrostatic potential, HSE06's valence-band top lies 0.73 eV below r²SCAN's, and its conduction-band bottom 0.25 eV above r²SCAN's, whose gap is 5.47 eV with the supercell's settings. These values leave out spin–orbit coupling, which hardly changes the ground state's gap. Unless it is said below, a deep level stays put while those edges move, so its depth changes by that edge's shift.", "At the level (+1/0) the electron is localised on a pair of Hf that were 3.82 Å apart. Its energy is taken from the orbital that it fills, in the distorted cell with that orbital empty, since r²SCAN would spread it out, and moves with the conduction-band bottom from r²SCAN to HSE06. The level (0/−2) isn't settled, since if the localised electron comes out too deep, it comes out too near the conduction band. The crossing (+1/−2) doesn't depend on that, and lies 5.80 eV above the valence-band top.", "At a charge of +1, it has 6 O at 1.84 to 2.44 Å, where Mg had 6 O at 2.00 to 2.27 Å. At a charge of −2, with one unpaired electron and 68% of the atoms' spin on two Hf, it has 3 O at 1.79 to 1.91 Å, where Mg had 6 O at 2.00 to 2.27 Å (of which 3 O are now 3.42 to 3.89 Å away), and lies 1.5 Å off the site. At a charge of 0 the defect has the localised electron. It is shared by two Hf, which close from 3.82 to 3.48 Å and hold 36% of its orbital each.", "At a charge of −3 it or the atoms near it can rearrange, but the best such structure that was found misses being stable by 0.10 eV where it comes nearest: it has 2 O at 1.81 Å, where Mg had 6 O at 2.00 to 2.27 Å (of which 4 O are now 2.64 to 4.23 Å away), and lies 1.9 Å off the site.", "These energies put the crystal 42 meV per atom above its competing phases of other formulas, so it is taken as level with them, which narrows the chemical potentials' range or fixes them.", "At a charge of 0 the defect can capture a hole from the valence-band top, which frees 5.40 eV. The atoms then move, by 3.8 amu^½ Å in mass-weighted distance, and give 1.37 eV to phonons, so the emission peaks at 4.03 eV. Of that relaxation, 0.33 eV is the correction for the cell's size, mostly for the ions' polarisation beyond it. The motion and its forces are only those within the cell. By the forces that set off that motion, the phonons' mean energy is 56 meV, and so the Huang–Rhys factor is 24. That makes the band 0.65 eV wide at half its height in the cold, and 0.73 eV at 300 K. The two states' parabolas cross 3.0 eV up, which is the classical barrier to capture without light. Any error in HSE06's gap passes into these energies. Stiff modes rule the phonons' mean energy, so the Huang–Rhys factor is a lower bound. The hole is taken from its band's edge, though by this method it first traps itself in this crystal, by 0.79 eV, which would lower the zero-phonon line by as much. In our tests in GaN, this method's emission peaks were 0.15 to 0.9 eV too low.", "By this method an electron also traps itself in the perfect crystal, by 0.32 eV, so no more than the rest of its depth binds it to the defect.", "These numbers aren't settled, and are only for information. Counted from the valence-band top, the runs put the level (0/−2) at 6.00 eV.", "O₂ is taken as no richer than at 1000 K and 1 bar, and all else is at 0 K. With the Fermi level less than 3.69 eV above the valence-band top its energy is below zero, so it would form until it had pushed the Fermi level back."]}, "run_times": {"this_property": ["Our DFT code, r²SCAN single point (16 atoms, 48 k-points): 11 s on 4 vCPUs (AMD EPYC).", "Our DFT code, HSE06 single point with band energies (16 atoms, 24 k-points, bands at 2 k-points): 48 s on 16 vCPUs (AMD EPYC).", "Our DFT code, r²SCAN single point with band energies (16 atoms, 96 k-points, bands at 4 k-points): 11 s on 4 vCPUs (AMD EPYC).", "Our DFT code, r²SCAN DFPT Γ-point phonons, permittivity and Born charges with their ground state (16 atoms, 48 k-points, further k-points of its own for the field's response): 34 s on 16 vCPUs (AMD EPYC).", "pydefect, finite-size charge corrections, 28 runs: 2 to 5 s each on 4 vCPUs (AMD EPYC), summing to 81 s.", "Its runs, timed or not, include those on the perfect crystal, and any on an element, but not those behind its hull of competing phases."]}}